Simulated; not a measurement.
{"formula": "ZrMo2", "space_group": "Fd-3m", "property": "a first look at the mean thermal expansion and, from orthorhombic up, each axis's", "method": {"name": "quasi-harmonic phonons in a learned potential, starting from the crystal as relaxed in r²SCAN", "program": "the learned potential PET-OMat", "settings": {"potential": "PET-OMat"}, "run_in": "PET-OMat", "by_quantity": ["bulk modulus: PET-OMat, Reuss's bound at 300 K, on a structure that the potential relaxed and DFT didn't", "Grüneisen parameter, linear thermal expansion: PET-OMat, quasi-harmonic to first order, on a structure that the potential relaxed and DFT didn't, at 300 K", "heat capacity: PET-OMat, quasi-harmonic to first order, at constant pressure, on a structure that the potential relaxed and DFT didn't, at 300 K", "mean linear thermal expansion: PET-OMat, quasi-harmonic to first order, on a structure that the potential relaxed and DFT didn't"], "in_general": "The potential, not DFT, relaxes the crystal, whose phonons are calculated with it pulled and pushed. Grüneisen's relation gives the expansion, at the volume of 0 K. A potential's phonons can change erratically with strain. Which axis expands most is often wrong. The potential gives the forces and stresses. Our own scripts relax the crystal and take its compliance and force constants by finite differences, phonopy interpolates those, and the scripts sum over the modes.", "caveats": ["This first-order formula was chosen here over the full quasi-harmonic one because it matched measured expansions better, and this crystal may have been among those compared."]}, "notes": ["Thermal expansion, quasi-harmonic to first order, in the learned potential PET-OMat, which learned PBE. The potential itself relaxed the crystal, to 18.39 Å³ per atom, and every value here is for that structure, which DFT didn't relax. The phonons are on a dense mesh, with the crystal pulled and pushed a little. It leaves out electrons, spins, defects, melting and other changes of phase, and any anharmonicity beyond the modes' shift with strain."], "values": {"mean_linear_thermal_expansion_at_300_K_by_a_learned_potential_in_10⁻⁶/K": 5.3, "mean_linear_thermal_expansion_from_300_to_1000_K_by_a_learned_potential_in_10⁻⁶/K": 5.6, "mean_Grüneisen_parameter_at_300_K_by_a_learned_potential": 1.39, "thermal_pressure_coefficient_at_300_K_by_a_learned_potential_in_MPa/K": 2.95, "Reuss_bulk_modulus_at_300_K_by_a_learned_potential_in_GPa": "181.9 (and 184.7 at 0 K without vibrations)", "heat_capacity_at_constant_pressure_at_300_K_by_a_learned_potential_in_J/(K·mol_of_atoms)": 23.7, "thermal_expansion_along_a_at_300_K_by_a_learned_potential_in_10⁻⁶/K": 5.3, "thermal_expansion_along_b_at_300_K_by_a_learned_potential_in_10⁻⁶/K": 5.3, "thermal_expansion_along_c_at_300_K_by_a_learned_potential_in_10⁻⁶/K": 5.3}, "structure": {"origin_choice": 2, "cell": {"a": 7.597}, "sites": [["Zr", "8a", 0.125, 0.125, 0.125], ["Mo", "16d", 0.5, 0.5, 0.5]], "relaxed_in": "r²SCAN", "starting_structure": "a measured one from the Crystallography Open Database"}, "notes_on_the_results": {"notes": ["At 300 K the mean linear coefficient is 5.3 × 10⁻⁶/K. The mean coefficient is 3.4 at 100 K, 4.9 at 200 K, 5.5 at 400 K, 5.6 at 500 K, 5.6 at 700 K, 5.7 at 1000 K and 5.7 at 1300 K, and averages 5.6 from 300 to 1000 K. The modes and the stiffness are kept as at 0 K, so a real crystal's coefficient usually rises further when hot.", "At 300 K the coefficient is the mean Grüneisen parameter, 1.39, times the heat capacity, 2.12 J/(K cm³), over three times the bulk modulus, 183.6 GPa by Reuss's bound, all at the volume that zero-point motion gives at 0 K. The first two multiply to the thermal pressure coefficient, by which the pressure rises at fixed volume: 2.95 MPa/K.", "The lowest third of the modes, at 121 cm⁻¹ on average and with 56% of their kinetic energy on Mo, have a Grüneisen parameter of 1.17, and add 1.5 × 10⁻⁶/K to the mean coefficient. For the middle third (170 cm⁻¹, 66% on Mo) those are 1.19 and 1.5, and for the highest (223 cm⁻¹, 78% on Mo) 1.84 and 2.3.", "Zero-point motion changes the static crystal's volume by +0.22%, and warming to 300 K by a further +0.33%. That takes the bulk modulus from the static crystal's 184.7 GPa to 181.9. The heat capacity at 300 K is 23.5 J/(K·mol of atoms) at constant volume, and 23.7 at constant pressure."]}, "run_times": {"this_calculation": ["The learned potential PET-OMat, relaxation (6 atoms): 7 s on 4 vCPUs (AMD EPYC).", "The learned potential PET-OMat, relaxation, and quasi-harmonic phonons in supercells (6-atom unit cell): 35 s on 4 vCPUs (AMD EPYC).", "Together these used 2.8 vCPU-minutes."]}}